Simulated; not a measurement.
{"formula": "CrTa2O5N", "space_group": "P2_1", "property": "band gap and magnetic moments under pressure", "method": {"name": "r²SCAN+U (U = 1 eV on Cr), from cells of slightly less and more volume with the shape and atoms relaxed, at 0 K", "program": "dft", "known_error": "In our tests of r²SCAN on nine mostly stiff crystals without moments, the gap's dE/d ln V was on average 1.0 eV from the measured one and its dE/dP 7 meV per GPa, though a soft crystal's error per GPa can be many times that, and those tests say nothing of a magnet's slopes."}, "notes": ["The slopes leave out spin–orbit coupling, which can change them.", "The remaining notes are on the crystal's structure and ground state.", "In our tests on oxides, the gap in r²SCAN with a U missed measured ones by 0.5 eV on average, and was about as often too wide as too narrow.", "r²SCAN+U can choose the wrong magnetic order, or give one to a crystal that really has none."], "values": {"gap_slope_with_pressure_meV_per_GPa": 5.1, "gap_slope_with_log_volume_eV": -1.15, "least_direct_gap_slope_with_log_volume_eV": -1.62, "log_moment_slope_with_log_volume": 0.23, "hydrostatic_bulk_modulus_GPa": 225}, "structure": {"cell": {"a": 4.703, "b": 4.696, "c": 9.168, "beta": 90.42}, "sites": [["Cr", "2a", 0.2473, 0, 0.2527], ["Ta", "2a", 0.2314, 0.0051, 0.9335], ["Ta", "2a", 0.2538, 0.9905, 0.5895], ["O", "2a", 0.0518, 0.1955, 0.4204], ["O", "2a", 0.0604, 0.1969, 0.7462], ["O", "2a", 0.4467, 0.8004, 0.422], ["O", "2a", 0.4472, 0.8071, 0.0867], ["O", "2a", 0.4533, 0.8026, 0.7431], ["N", "2a", 0.0523, 0.2012, 0.0888]], "relaxed_in": "r²SCAN+U (U = 1 eV on Cr)", "starting_structure": "a calculated one from the Alexandria database"}, "ground_state": {"method": "r²SCAN+U", "program": "dft", "energy_above_hull_meV_per_atom": 47, "band_gap_eV": 1.94, "band_gap_with_spin_orbit_eV": 1.93, "magnetic_order": "antiferromagnetic"}, "notes_on_the_results": {"notes": ["With 2% less and more volume (steps of 0.02 in ln V), and the shape and atoms relaxed, in the same magnetic order, the pressure changes by +4.74 and −4.27 GPa, which is a bulk modulus of 225 GPa. Each 1% of volume changes a by 0.38%, b by 0.37% and c by 0.24%, and the angles too.", "The r²SCAN+U gap changes by +23 meV when squeezed and by −23 meV when stretched, so dE/d ln V is −1.15 eV and dE/dP is 5.1 meV per GPa.", "The least direct gap changes by +32 meV when squeezed and by −33 meV when stretched, so its dE/d ln V is −1.62 eV and its dE/dP is 7.2 meV per GPa.", "The integral of the spin density's size, which is 0.35 μB per atom, changes by −0.45% when squeezed and by +0.48% when stretched, so d ln m/d ln V is 0.23.", "The remaining notes are on the crystal's structure and ground state.", "Another structure of this formula, one from the Materials Project in space group Pmn2_1, lies 6 meV per atom below the crystal."]}, "run_times": {"this_property": ["r²SCAN+U relaxation in a fixed cell, 7 runs (18 atoms, 180 k-points, spin-polarised): from 39 s (3 steps) to 2.0 min (6 steps) on 16 vCPUs, summing to 8.7 min.", "r²SCAN+U single point with band energies, 3 runs (18 atoms, 180 k-points, bands at 83 k-points, spin-polarised): 23 to 52 s each on 16 vCPUs, summing to 1.7 min.", "Together these used 2.8 vCPU-hours."]}}